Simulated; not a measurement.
{"formula": "NaCuHfTeSe2", "space_group": "Cmcm", "property": "orbital make-up of the electronic states", "method": {"name": "r²SCAN, with Löwdin's projections of the states", "program": "our DFT code", "known_error": "In our tests on 61 crystals, our DFT code and VASP agreed within 0.05 eV on a centre and 1 point on a share nine times in ten, but another choice of orbitals often changes a share by 10 to 60% of itself, and typically moves a centre by 0.1 eV, or by 0.3 for an early metal's d and 0.7 for a metal's p."}, "notes": ["Our DFT code projects the states on free atoms' orbitals, made orthogonal by Löwdin's method, and our own script averages over energy, so counts and shares are approximate.", "A shell's centre is the mean energy of the middle 80% of its filled states, over all its element's atoms, and its marks are the means around their 10% and 90% points. Its count includes its share of the bonds, so a formally empty shell has one too.", "Energies are from the valence-band top, and states are counted down to −12 eV, or −17 for Hf 5d, Te 5s, Te 5p and Se 4p. A shell may have gaps between its marks, so its centre is a mean and needn't be a level. Weight in a distant band can pull a mark far out, and the centre too.", "The shares of the highest filled and the lowest empty state are means over any states that are degenerate with them. Those within 0.3 eV can differ, since a flatter band nearby can outweigh that state.", "The rest of the states lies in shells that aren't named, such as most elements' outer s, or in no orbital, as between the atoms. Most metals' empty p shells aren't projected on, so their neighbours' counts and shares take in part of that weight.", "These states are calculated without spin–orbit coupling, which would split Hf 5d, Se 4p and Te 5p, and could mix or swap the make-up of the band edges.", "The remaining notes are on the crystal's structure and ground state.", "The ground state's two gaps alone don't show whether spin–orbit coupling has inverted the bands.", "r²SCAN puts Cu's and Ag's filled d levels too high, so such a compound's gap is typically 0.6 to 1.1 eV too narrow, and can close."], "values": {"filled_shells": {"Cu 3d": {"electrons_per_atom": 9.7, "centre_eV": -3.19, "lower_mark_eV": -4.4, "upper_mark_eV": -1.8}, "Hf 5d": {"electrons_per_atom": 2.7, "centre_eV": null, "lower_mark_eV": null, "upper_mark_eV": -1.8}, "Te 5s": {"electrons_per_atom": 1.8, "centre_eV": -12.02, "lower_mark_eV": -12.3, "upper_mark_eV": -8.7}, "Te 5p": {"electrons_per_atom": 4.7, "centre_eV": -3.49, "lower_mark_eV": -5.6, "upper_mark_eV": -1.3}, "Se 4p": {"electrons_per_atom": 4.8, "centre_eV": -3.89, "lower_mark_eV": -5.6, "upper_mark_eV": -1.9}}, "shares_within_0.3_eV_of_the_valence_band_top_percent": {"Te 5p": 61, "Cu 3d": 18, "Se 4p": 12, "Hf 5d": 6, "the rest": 3}, "shares_within_0.3_eV_of_the_conduction_band_bottom_percent": {"Hf 5d": 77, "Se 4p": 10, "Te 5p": 2, "Cu 3d": 1, "the rest": 10}, "shares_of_the_highest_filled_state_percent": {"Te 5p": 68, "Cu 3d": 18, "Se 4p": 13, "the rest": 2}, "shares_of_the_lowest_empty_state_percent": {"Hf 5d": 74, "Se 4p": 7, "Cu 3d": 3, "Te 5s": 1, "Te 5p": 1, "the rest": 14}}, "structure": {"cell": {"a": 3.879, "b": 14.097, "c": 10.516}, "sites": [["Na", "4c", 0, 0.2195, 0.25], ["Cu", "4c", 0, 0.5256, 0.25], ["Hf", "4a", 0, 0, 0], ["Te", "4c", 0, 0.9051, 0.25], ["Se", "8f", 0, 0.3763, 0.5633]], "relaxed_in": "r²SCAN", "starting_structure": "a calculated one from the Open Quantum Materials Database"}, "ground_state": {"method": "r²SCAN", "program": "our DFT code", "energy_above_hull_meV_per_atom": 30, "magnetic_order": "none"}, "notes_on_the_results": {"notes": ["Part of Hf 5d lies far down, among the s bands, which pull its lower mark down to −10.5 eV, and can pull its centre too, which comes out at −4.21 eV, so neither is given as a value."]}, "run_times": {"this_property": ["Our DFT code, r²SCAN single point with density of states (12 atoms, 400 k-points, 1,350-point k-mesh for the density of states): 53 s on 16 vCPUs (AMD EPYC)."]}}